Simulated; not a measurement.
{"formula": "SrZnSi", "space_group": "P6_3/mmc", "property": "relaxed structure and formation energy", "method": {"name": "r²SCAN", "program": "dft", "known_error": "On alloys and other crystals with few anions or none in our tests, it missed measured formation enthalpies by 0.05 eV per atom and volumes by 1.5% on average."}, "notes": ["A learned potential took the relaxation's first steps, and DFT finished it. No distortion of lower symmetry was looked for, except any that an order of spins or orbitals brings, so the crystal may be unstable against one.", "The hull is built from a list of measured and predicted phases of these elements, in the same method. Most of those were relaxed by a learned potential and then loosely by DFT, which in a few left the potential's cell as it was.", "The states at the Fermi level are averaged over about 0.1 eV."], "structure": {"cell": {"a": 4.274, "c": 9.037}, "sites": [["Sr", "2a", 0, 0, 0], ["Zn", "2c", "1/3", "2/3", 0.25], ["Si", "2d", "1/3", "2/3", 0.75]], "relaxed_in": "r²SCAN", "before_relaxation": {"source": "a calculated one from the Materials Project", "space_group": "P6_3/mmc", "cell": {"a": 4.28, "c": 9.012}, "sites": [["Sr", "2a", 0, 0, 0], ["Zn", "2c", "1/3", "2/3", 0.25], ["Si", "2d", "1/3", "2/3", 0.75]]}}, "values": {"formation_energy_eV_per_atom": -0.519, "energy_above_hull_meV_per_atom": 0, "cohesive_energy_eV_per_atom": 3.16, "band_gap_eV": 0.0, "states_at_fermi_level_per_eV_per_atom": 0.17, "unenhanced_sommerfeld_coefficient_mJ_per_K2_per_mol_of_atoms": 0.41, "density_g_per_cm3": 4.21, "volume_Å3_per_atom": 23.83, "magnetic_order": "none", "dimensions_of_bonding": 3, "is_polar": false, "nearest_neighbours_Å": {"Zn–Si": 2.47, "Sr–Zn": 3.35}, "neighbours": {"Sr": "6 Zn at 3.35 Å and 6 Si at 3.35 Å", "Zn": "3 Si at 2.47 Å and 6 Sr at 3.35 Å", "Si": "3 Zn at 2.47 Å and 6 Sr at 3.35 Å"}, "lowest_mixture_of_other_formulas": [{"formula": "Sr3Zn2Si4", "space_group": "C2/m", "share_of_atoms": 0.5, "formation_energy_eV_per_atom": -0.518, "structure_is_from": "Alexandria"}, {"formula": "Sr3Zn4Si2", "space_group": "C2/m", "share_of_atoms": 0.5, "formation_energy_eV_per_atom": -0.403, "structure_is_from": "Alexandria"}], "energy_above_that_mixture_meV_per_atom": -59}, "measured": ["Measured: density 4.13 g/cm³ (Ni2In type, direct density measurement)."], "notes_on_the_results": {"notes": ["The formation energy is relative to fcc Sr (ferromagnetic in r²SCAN, unlike the real metal; the moments lower it by about 8 meV per atom), hcp Zn and diamond Si.", "Learned potentials relaxed some other structures of this formula and put them higher, and DFT didn't calculate them, so one may still be lower. The nearest are in space groups P-6m2 and Pnma, and are estimated to lie about 25 and 85 meV per atom higher.", "The relaxed crystal is itself among the listed phases, one from the Materials Project, and the Materials Project or the COD lists a sample in its space group.", "No lower state came from starting with parallel spins.", "It has no gap, as the valence and conduction bands overlap, by at least 0.56 eV."]}, "run_times": {"relaxation_and_ground_state": ["r²SCAN single point, 5 runs (6 atoms): from 2 s (256 k-points, light settings) to 19 s (256 k-points, spin-polarised, light settings) on 4 vCPUs (AMD EPYC), summing to 47 s.", "r²SCAN relaxation (6 atoms, 324 k-points, 4 steps): 13 s on 4 vCPUs (AMD EPYC).", "r²SCAN single point with band energies, 2 runs (6 atoms, 405 k-points): 8 s (bands at 147 k-points) and 8 s (bands at 8 k-points) on 4 vCPUs (AMD EPYC).", "r²SCAN single point with band energies (6 atoms, 405 k-points, bands at 427 k-points): 9 s on 16 vCPUs (Intel Xeon).", "Together these used 7.5 vCPU-minutes."]}}